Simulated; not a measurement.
{"step": "cyclo[C(CH3)(CHC(CH3)(O))OSi]* → SiOC(CH3)(CHC(CH3)(O))*", "face": "Rh(100)", "about": "Part of a network of reactions for the thermal atomic layer deposition of Rh on itself. The slab was cut from the crystal at rev-vdW-DF2's lattice (a = 3.811 Å), and is 7.6 Å thick, with its lowest 60% of atoms held. In rev-vdW-DF2 its surface energy is 14% above that of the lowest face that was tried, (111). In rev-vdW-DF2's tests of this slab with Cl, CO and an adatom, a finer k-mesh than the energies' moved an energy of adsorption by up to 0.01 eV (0.6%), a wider cell (where the site was the same) by 0.007 eV (0.4%), and more held layers by 0.02 eV (1.1%), where the percentages are of those energies' mean size.", "method": "Plane-wave PAW DFT in our DFT code. rev-vdW-DF2 made the structures and vibrations, from starts that learned potentials proposed, and r²SCAN+rVV10, optB88-vdW and RPBE are single points on those structures. optB88-vdW is close kin to rev-vdW-DF2, so their agreement shows little, and RPBE has no dispersion, so it binds large fragments too weakly. A star marks what is adsorbed. Each fragment is alone in its cell on a clean face, where a film that grows is crowded and rough. Energies are electronic, with no zero-point energy unless they say so. The slab is Rh80, with its lowest 48 atoms held, in a cell of 1.16 nm² by 25 Å, with a dipole correction. Its k-mesh is 2×2 shifted for structures and 3×3 for energies, which are extrapolated from a Gaussian smearing of 0.2 eV. Each energy had a search for lower electronic states. rev-vdW-DF2's also tested for a magnet, and the other methods have spin only where it found one. Wavenumbers are with the slab held still, so by the reduced mass the stretch of a bond to one of its atoms is too low, by up to about half where that atom is much the lighter. Reactants and products are each at their lowest found, and apart, from runs that aren't among those timed here. Atoms count as bonded within 1.22 times the sum of their covalent radii plus 0.1 Å, and hollows of different stacking aren't told apart.", "search": "The learned potential PET-MAD began 18 scans and 40 guesses with the bonds half made, and refined the lowest, which it also tried at 24 other places. Another learned potential climbed from 32 copies of the lowest tops. DFT tried 3 of the lowest paths, and a lower one may exist. Moves between sites and conformers are taken to be faster than the step. One calculator jumped between all these structures, which is the likely cause of any warning on its trajectory's energy.", "known_errors": ["Against 15 barriers of small molecules on Ru, Rh, Ir and NiAl, derived from measurements (three are those of functionals that match molecular beams, one of them RPBE), the mean absolute error was 0.41 eV (46% of the mean size) in rev-vdW-DF2, 0.50 (55%) in r²SCAN+rVV10, 0.35 (39%) in optB88-vdW and 0.16 (18%) in RPBE. On average rev-vdW-DF2 put the 7 from the gas 0.56 eV (77%) too low, the 5 splittings on the surface 0.29 eV (31%) too low and the 3 recombinations 0.28 eV (22%) too high. In rev-vdW-DF2, 29 differences between them of over 0.2 eV (0.87 on average) were 58% off, and 86% had the right sign. So rev-vdW-DF2 missed our pass mark (0.2 eV and 25%, with differences under 50% off and 85% right in sign). RPBE met it. Trends between faces are barely tested. No measured case had a halogen, a precursor or a large ligand, or was on Mo or a silicide.", "A random 162 steps were searched again on PET-MAD alone, about three times as hard and from another seed. In rev-vdW-DF2 its top was over 0.1 eV lower (about 14% of a typical barrier) in 24, and that much higher in 11. Only 10 of the lower ones were converged saddles that lead to the products, and those were at most 0.5 eV lower.", "As a test of the program alone, VASP made r²SCAN+rVV10 single points on the same structures for 1099 steps of smaller fragments without spin. Its barriers differed from our DFT code's by a mean 0.004 eV (0.6% of their mean size), and by at most 0.03."], "outcome": "The top is a saddle that was converged on DFT's forces, with a negative curvature along its mode. DFT relaxations from its two sides gave the structures before and after it. Those could stop at 0.05 eV/Å, so either may be a shelf and no true minimum.", "top_above_the_reactants_eV": {"rev-vdW-DF2": 1.32, "r²SCAN+rVV10": 1.41, "optB88-vdW": 1.29, "RPBE": 1.34, "range": "0.12 eV, 9% of their mean size (0.12 eV without RPBE)"}, "reaction_energy_eV": {"rev-vdW-DF2": 0.51, "r²SCAN+rVV10": 0.58, "optB88-vdW": 0.44, "RPBE": 0.29, "range": "0.29 eV, 64% of their mean size (0.14 eV without RPBE)", "signs": "agree"}, "rates": {"about": "By transition-state theory, at kT/h over the highest in free energy of the top and the two sides, with no tunnelling, diffusion or count of equivalent paths. Where two fragments meet, a constant is per site, and is to be multiplied by both coverages. The adsorbate's atoms vibrate harmonically on a rigid slab, with imaginary modes and those under 50 cm⁻¹ raised to that, which understates the entropy of what is loosely bound.", "°C": [200, 300, 400], "forward": {"rev-vdW-DF2_zero_point_change_to_the_top_eV": -0.02, "rev-vdW-DF2_prefactor_over_the_top_at_300_°C_per_s": "1.2e+13", "log10_rate_constant_per_s": {"rev-vdW-DF2": [-0.8, 1.6, 3.4], "r²SCAN+rVV10": [-1.7, 0.9, 2.7], "optB88-vdW": [-0.5, 1.9, 3.6], "RPBE": [-1.0, 1.5, 3.2], "range": [1.2, 1.0, 0.9], "range_without_RPBE": [1.2, 1.0, 0.9]}}, "backward": {"rev-vdW-DF2_zero_point_change_to_the_top_eV": -0.03, "rev-vdW-DF2_prefactor_over_the_top_at_300_°C_per_s": "7.5e+12", "log10_rate_constant_per_s": {"rev-vdW-DF2": [4.5, 6.0, 7.1], "r²SCAN+rVV10": [4.4, 5.9, 7.0], "optB88-vdW": [4.1, 5.7, 6.8], "RPBE": [2.0, 3.9, 5.3], "range": [2.5, 2.1, 1.8], "range_without_RPBE": [0.4, 0.3, 0.3]}}}, "in_rev-vdW-DF2": {"apart": {"cyclo[C(CH3)(CHC(CH3)(O))OSi]*": "C to 1 Rh (×2); O to 1 Rh; C to 2 Rh; Si to 4 Rh", "SiOC(CH3)(CHC(CH3)(O))*": "C to 1 Rh; O to 2 Rh; Si to 4 Rh"}, "along_the_path": {"before": {"eV_against_the_top_on_the_structures_mesh": -1.18, "parting_C9–Si15_Å": 2.37, "bonded": "C to 1 Rh (×3); O to 2 Rh; Si to 4 Rh"}, "top": {"eV_against_the_top_on_the_structures_mesh": 0.0, "parting_C9–Si15_Å": 3.37, "bonded": "C to 1 Rh (×2); O to 2 Rh; O to 1 Rh; Si to 4 Rh"}, "after": {"eV_against_the_top_on_the_structures_mesh": -0.14, "parting_C9–Si15_Å": 4.0, "bonded": "C to 1 Rh (×3); O to 2 Rh; O to 1 Rh; Si to 4 Rh"}}, "at_the_top": {"bonds_to_the_slab_Å": {"C5–Rh(s)": [2.14], "O6–Rh(s)": [2.17, 2.21], "C7–Rh(s)": [2.19], "O14–Rh(s)": [2.22], "Si15–Rh(s)": [2.32, 2.32, 2.34, 2.38]}, "own_bonds_Å": {"C1–C5": 1.51, "C5–O6": 1.33, "C5–C7": 1.47, "C7–C9": 1.44, "C9–C10": 1.51, "C9–O14": 1.32, "O14–Si15": 2.17}, "bader_charge_e": 0.26, "bader_charges_e": {"C1": 0.02, "C5": 0.59, "O6": -1.01, "C7": -0.1, "C9": 0.64, "C10": 0.02, "O14": -1.13, "Si15": 1.02}, "work_function_eV": {"clean": 5.37, "with_it": 4.54}, "d_band_centre_of_the_bonded_atoms_when_clean_eV": -1.69, "largest_move_of_a_slab_atom_Å": 0.16, "wavenumbers_cm-1": "88i 79 108 119 164 181 191 198 210 240 252 253 278 303 349 402 441 490 555 610 797 856 862 952 982 988 999 1121 1168 1278 1291 1339 1341 1398 1406 1410 1415 1417 2910 2914 2966 2988 3013 3026 3029", "structure_Å": "C1 0.00 0.00 3.07; H2 0.35 -0.11 4.11; H3 -1.01 -0.44 2.99; H4 -0.05 1.07 2.82; C5 0.97 -0.71 2.15; O6 2.03 0.00 1.78; C7 0.93 -2.18 2.16; H8 0.00 -2.56 2.60; C9 2.05 -3.07 2.35; C10 1.80 -4.42 2.98; H11 2.00 -4.33 4.06; H12 0.76 -4.76 2.83; H13 2.49 -5.17 2.56; O14 3.32 -2.74 2.29; Si15 4.89 -1.58 1.34; Rh(s) 0.69 -0.20 0.08; Rh(s) 3.50 -0.16 0.14; Rh(s) 0.78 -2.93 0.12; Rh(s) 3.47 -3.04 0.10; Rh(s) 6.25 -0.16 0.07; Rh(s) 6.24 -2.97 0.08"}}, "notes": ["Past the top further bonds part, to give acac* + Si*, so the path doesn't end at the equation's products, and any backward rate follows only from detailed balance."], "run_times": ["a search for a fragment's poses with the learned potential PET-MAD (95 atoms): 1,166 s on 16 vCPUs (AMD EPYC).", "a search for a step's saddles with the learned potential PET-MAD (95 atoms): 1,454 s on 16 vCPUs (Intel Xeon).", "rev-vdW-DF2 search for a saddle and its ends in our DFT code, with the learned potential PET-MAD choosing the steps, 2 runs (95 atoms): 1,243 to 3,772 s each on 16 vCPUs (AMD EPYC, Intel Xeon).", "rev-vdW-DF2 relaxation of a slab in our DFT code (80 atoms): 67 s on 16 vCPUs (Intel Xeon).", "rev-vdW-DF2 single point on a slab in our DFT code, with a search for lower electronic states, 3 runs (80 to 95 atoms): 36 to 638 s each on 16 vCPUs (AMD EPYC, Intel Xeon).", "r²SCAN+rVV10 single point on a slab in our DFT code, with a search for lower electronic states, 2 runs (80 to 95 atoms): 157 to 735 s each on 16 vCPUs (AMD EPYC, Intel Xeon).", "optB88-vdW single point on a slab in our DFT code, with a search for lower electronic states, 2 runs (80 to 95 atoms): 106 to 129 s each on 16 vCPUs (AMD EPYC, Intel Xeon).", "RPBE single point on a slab in our DFT code, with a search for lower electronic states, 2 runs (80 to 95 atoms): 77 to 153 s each on 16 vCPUs (Intel Xeon).", "searches for saddles and their ends with a learned potential, and not DFT (95 atoms): 26 s on one shared H100.", "rev-vdW-DF2 force constants of an adsorbate by finite differences in our DFT code, 3 runs (95 atoms): 768 to 2,058 s each on 16 vCPUs (AMD EPYC, Intel Xeon)."]}